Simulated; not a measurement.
{"formula": "MoO3", "space_group": "P2_1/m", "property": "shifts of the vibrations at Γ with pressure", "method": {"name": "harmonic modes at Γ, from force constants by displacements in r²SCAN+rVV10, in cells with 2% less and more volume, with the shape and atoms relaxed", "program": "The DFT code, with our own scripts for the modes and their slopes", "known_error": "In our tests on 14 insulators without moments, half of 62 measured slopes, all under 10 cm⁻¹ per GPa, were met within 0.4, and nine in ten within 1.1."}, "notes": ["A Grüneisen parameter is −d ln ν/d ln V, and a slope is that times the frequency over the bulk modulus, both at zero pressure and 0 K.", "In our tests, two codes' Grüneisen parameters differed by up to 0.15 for lines above 170 cm⁻¹, and mostly by up to 0.4 for those from 90 to 150, and none under 90 was compared. For a line near 90 cm⁻¹ that pressure softens fast, they were −5.9 and −4.4.", "Polar modes are taken at their transverse frequencies.", "The cell's angles change too, so the axes' changes needn't add up to the volume's.", "The remaining notes are on the crystal's structure and ground state.", "The gap in r²SCAN+rVV10 is typically 20 to 30% too narrow, by our tests."], "caution": "The crystal's structure or ground state is in some doubt; see the notes after the results.", "values": {"highest_mode_slope_cm-1_per_GPa": -0.5, "highest_mode_gruneisen_parameter": -0.02, "least_gruneisen_parameter_of_modes_from_50_cm-1": -0.65, "modes": [{"frequency_cm-1": 99, "symmetry": "Ag", "allowed_in": "Raman", "gruneisen_parameter": 1.6, "slope_cm-1_per_GPa": 3.9, "kinetic_energy_and_motion": "Mo 77%, O 23%"}, {"frequency_cm-1": 126, "symmetry": "Bg", "allowed_in": "Raman", "gruneisen_parameter": 0.9, "slope_cm-1_per_GPa": 2.7, "kinetic_energy_and_motion": "Mo 86%"}, {"frequency_cm-1": 154, "symmetry": "Ag", "allowed_in": "Raman", "gruneisen_parameter": 1.9, "slope_cm-1_per_GPa": 7.3, "kinetic_energy_and_motion": "Mo 70%, O 30%"}, {"frequency_cm-1": 194, "symmetry": "Au", "allowed_in": "infrared", "gruneisen_parameter": 0.89, "slope_cm-1_per_GPa": 4.2, "kinetic_energy_and_motion": "O 100%"}, {"frequency_cm-1": 234, "symmetry": "Bu", "allowed_in": "infrared", "gruneisen_parameter": 0.19, "slope_cm-1_per_GPa": 1.1, "kinetic_energy_and_motion": "O 97%"}, {"frequency_cm-1": 252, "symmetry": "Bg", "allowed_in": "Raman", "gruneisen_parameter": 0.85, "slope_cm-1_per_GPa": 5.2, "kinetic_energy_and_motion": "O 98%"}, {"frequency_cm-1": 253, "symmetry": "Au", "allowed_in": "infrared", "gruneisen_parameter": -0.65, "slope_cm-1_per_GPa": -4.0, "kinetic_energy_and_motion": "O 71%, Mo 29%"}, {"frequency_cm-1": 258, "symmetry": "Ag", "allowed_in": "Raman", "gruneisen_parameter": 0.88, "slope_cm-1_per_GPa": 5.5, "kinetic_energy_and_motion": "O 98%"}, {"frequency_cm-1": 296, "symmetry": "Bg", "allowed_in": "Raman", "gruneisen_parameter": 0.9, "slope_cm-1_per_GPa": 6.4, "kinetic_energy_and_motion": "O 90%"}, {"frequency_cm-1": 331, "symmetry": "Bu", "allowed_in": "infrared", "gruneisen_parameter": -0.15, "slope_cm-1_per_GPa": -1.2, "kinetic_energy_and_motion": "O 85%, Mo 15%"}, {"frequency_cm-1": 338, "symmetry": "Ag", "allowed_in": "Raman", "gruneisen_parameter": 0.1, "slope_cm-1_per_GPa": 0.8, "kinetic_energy_and_motion": "O 91%"}, {"frequency_cm-1": 357, "symmetry": "Bu", "allowed_in": "infrared", "gruneisen_parameter": -0.05, "slope_cm-1_per_GPa": -0.4, "kinetic_energy_and_motion": "O 91%"}, {"frequency_cm-1": 375, "symmetry": "Ag", "allowed_in": "Raman", "gruneisen_parameter": 0.41, "slope_cm-1_per_GPa": 3.7, "kinetic_energy_and_motion": "O 92%"}, {"frequency_cm-1": 425, "symmetry": "Bu", "allowed_in": "infrared", "gruneisen_parameter": -0.15, "slope_cm-1_per_GPa": -1.5, "kinetic_energy_and_motion": "O 82%, Mo 18%"}, {"frequency_cm-1": 466, "symmetry": "Ag", "allowed_in": "Raman", "gruneisen_parameter": 0.05, "slope_cm-1_per_GPa": 0.6, "kinetic_energy_and_motion": "O 91%"}, {"frequency_cm-1": 534, "symmetry": "Au", "allowed_in": "infrared", "gruneisen_parameter": 0.21, "slope_cm-1_per_GPa": 2.8, "kinetic_energy_and_motion": "O 96%; stretches Mo–O"}, {"frequency_cm-1": 644, "symmetry": "Bg", "allowed_in": "Raman", "gruneisen_parameter": 0.25, "slope_cm-1_per_GPa": 3.8, "kinetic_energy_and_motion": "O 98%; stretches Mo–O"}, {"frequency_cm-1": 780, "symmetry": "Bu", "allowed_in": "infrared", "gruneisen_parameter": 0.04, "slope_cm-1_per_GPa": 0.8, "kinetic_energy_and_motion": "O 90%; stretches Mo–O"}, {"frequency_cm-1": 785, "symmetry": "Ag", "allowed_in": "Raman", "gruneisen_parameter": 0.0, "slope_cm-1_per_GPa": 0.0, "kinetic_energy_and_motion": "O 90%; stretches Mo–O"}, {"frequency_cm-1": 1003, "symmetry": "Bu", "allowed_in": "infrared", "gruneisen_parameter": 0.02, "slope_cm-1_per_GPa": 0.5, "kinetic_energy_and_motion": "O 88%; stretches Mo–O"}, {"frequency_cm-1": 1047, "symmetry": "Ag", "allowed_in": "Raman", "gruneisen_parameter": -0.02, "slope_cm-1_per_GPa": -0.5, "kinetic_energy_and_motion": "O 85%; stretches Mo–O"}], "bulk_modulus_GPa": 41, "percent_change_of_axes_for_1_percent_of_volume": {"a": 0.12, "b": 0.0, "c": 0.85}}, "structure": {"cell": {"a": 3.906, "b": 3.677, "c": 7.076, "beta": 103.56}, "sites": [["Mo", "2e", 0.1672, 0.25, 0.2102], ["O", "2e", 0.2275, 0.25, 0.4517], ["O", "2e", 0.5961, 0.25, 0.1778], ["O", "2e", 0.9438, 0.25, 0.8674]], "relaxed_in": "r²SCAN+rVV10", "starting_structure": "a calculated one from the Materials Project"}, "ground_state": {"method": "r²SCAN+rVV10", "program": "dft", "energy_above_hull_meV_per_atom": 24, "magnetic_order": "none"}, "notes_on_the_results": {"notes": ["A separate calculation of its harmonic spectrum, by frozen waves, found no imaginary mode at its own wavevectors.", "The remaining notes are on the crystal's structure and ground state.", "The crystal lies 24 meV per atom above another structure of this formula, in space group P2_1/c."]}, "run_times": {"this_property": ["r²SCAN+rVV10 relaxation in a fixed cell, 7 runs (8 atoms, 384 k-points): from 6 s (1 step) to 18 s (6 steps) on 16 vCPUs (AMD EPYC), summing to 75 s.", "r²SCAN+rVV10 finite-difference Γ-point phonons with their ground state, 2 runs (8 atoms, 90 k-points): 17 s each on 16 vCPUs (AMD EPYC).", "r²SCAN+rVV10 finite-difference Γ-point phonons with their ground state (8 atoms, 90 k-points): 1.7 min on 4 vCPUs (Intel Xeon Platinum 8488C).", "Together these used 36 vCPU-minutes."]}}